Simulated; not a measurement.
{"formula": "Co6Ge5", "space_group": "C2/m", "property": "relaxed structure and formation energy", "method": {"name": "r²SCAN", "program": "dft", "known_error": "On magnetic metals in our tests, it missed measured formation enthalpies by 0.08 eV per atom and volumes by 2% on average. Its competing phases and elements may have used any of our builds. Put on one zero, their energies agreed within 0.13 meV per atom in nine of ten, but about one magnetic run in fifty ended in another state."}, "notes": ["A learned potential took the relaxation's first steps, and DFT finished it. No distortion of lower symmetry was looked for, except any that an order of spins or orbitals brings, so the crystal may be unstable against one.", "The hull is built from a list of measured and predicted phases of these elements, in the same method. Most of those were relaxed by a learned potential and then loosely by DFT, which in a few left the potential's cell as it was.", "In our tests the cohesive energies of 22 transition metals missed by 0.4 eV per atom on average, and a compound carries its elements' errors in proportion.", "The states at the Fermi level are averaged over about 0.1 eV.", "A label such as Co1 counts that element's sites, in the structure's order.", "The formation energy is relative to ferromagnetic fcc Co (lower in r²SCAN than its usual form) and diamond Ge.", "Our list of phases has no other structure of this formula, so none was compared.", "r²SCAN puts the magnetic metals Cr, Fe and Co too low in energy beside many of their compounds, so one that has been made can seem unstable, most of all where that element is among its competing phases. In our tests, the formation energies of CoSb, Co₂P, Zr₂Co, HfCo₂, FeGe, FeSi and Cr₃Si lay about 0.1 to 0.2 eV per atom above measured ones, but those of Pt's alloys with Cr or Fe (CrPt₃, FePt, FePt₃ and Fe₃Pt) lay about as far below.", "r²SCAN can give a metal moments that are too large, or that the real one lacks, and can choose the wrong order."], "caution": "Some of these results are doubtful; see the notes after them.", "structure": {"cell": {"a": 9.895, "b": 7.57, "c": 7.645, "beta": 109.32}, "sites": [["Co", "4e", 0.25, 0.25, 0], ["Co", "4g", 0, 0.2456, 0], ["Co", "4i", 0.1155, 0, 0.5016], ["Co", "4i", 0.4291, 0, 0.2245], ["Co", "8j", 0.2064, 0.2501, 0.3247], ["Ge", "4i", 0.1542, 0, 0.1118], ["Ge", "4i", 0.3484, 0, 0.8822], ["Ge", "4i", 0.3552, 0, 0.4997], ["Ge", "8j", 0.053, 0.1977, 0.7184]], "relaxed_in": "r²SCAN", "before_relaxation": {"source": "a guess, made by putting other elements into another crystal's structure, and relaxing or resizing it with learned potentials", "space_group": "C2/m", "cell": {"a": 9.92, "b": 7.581, "c": 7.573, "beta": 109.55}, "sites": [["Co", "4e", 0.25, 0.25, 0], ["Co", "4g", 0, 0.2427, 0], ["Co", "4i", 0.118, 0, 0.5043], ["Co", "4i", 0.4308, 0, 0.2223], ["Co", "8j", 0.2047, 0.2501, 0.3243], ["Ge", "4i", 0.1553, 0, 0.1133], ["Ge", "4i", 0.3485, 0, 0.8808], ["Ge", "4i", 0.3555, 0, 0.4977], ["Ge", "8j", 0.0532, 0.1981, 0.7149]]}}, "values": {"formation_energy_eV_per_atom": -0.012, "energy_above_hull_meV_per_atom": 83, "cohesive_energy_eV_per_atom": 4.35, "band_gap_eV": 0.0, "states_at_fermi_level_per_eV_per_atom": 0.43, "unenhanced_sommerfeld_coefficient_mJ_per_K2_per_mol_of_atoms": 1.02, "density_g_per_cm3": 8.81, "volume_Å3_per_atom": 12.28, "magnetic_order": "ferrimagnetic", "kind_of_order_is_decided_in_this_method": false, "net_moment_μB_per_formula_unit": 2.65, "dimensions_of_bonding": 3, "is_polar": false, "nearest_neighbours_Å": {"Co–Co": 2.28, "Co–Ge": 2.33}, "neighbours": {"Co1 and Co2": "6 Ge at 2.38 to 2.43 Å and 6 Co at 2.47 to 2.82 Å", "Co3": "5 Co (1 at 2.28, 2 at 2.63 and 2 at 2.65 Å) and 7 Ge (5 at 2.38 to 2.46 and 2 at 3.06 to 3.13 Å)", "Co4": "7 Ge at 2.33 to 2.59 Å and 4 Co (2 at 2.77 and 2 at 2.82 Å)", "Co5": "6 Ge at 2.41 to 2.54 Å and 5 Co at 2.53 to 2.66 Å", "Ge1 and Ge4": "7 Co at 2.33 to 2.57 Å", "Ge2": "9 Co (8 at 2.41 to 2.59 and 1 at 3.06 Å) and 3 Ge (1 at 2.94, 1 at 2.95 and 1 at 3.00 Å)", "Ge3": "7 Co at 2.38 to 2.51 Å"}, "shortest_distances_of_other_pairs_Å": {"Ge–Ge": 2.86}, "lowest_mixture_of_other_formulas": [{"formula": "CoGe", "space_group": "Pnma", "share_of_atoms": 0.909, "formation_energy_eV_per_atom": -0.104, "structure_is_by_analogy": true}, {"formula": "Co", "share_of_atoms": 0.091}], "energy_above_that_mixture_meV_per_atom": 83}, "notes_on_the_results": {"notes": ["The relaxed crystal is itself among the listed phases, one built by analogy with a form of Fe₆Ge₅.", "The magnetic order is undecided, since the lowest states are too close to rank with confidence."]}, "run_times": {"relaxation_and_ground_state": ["The learned potential PET-OMat, first guess at the structure, which DFT may not use (22 atoms): 10 s on 4 vCPUs (AMD EPYC).", "r²SCAN single point, 38 runs: from 16 s (22 atoms, 175 k-points, light settings) to 4.0 min (44 atoms, 98 k-points, spin-polarised, light settings) on 16 vCPUs (AMD EPYC), summing to 36 min.", "r²SCAN relaxation, 5 runs (spin-polarised): from 50 s (22 atoms, 144 k-points, 5 steps) to 6.3 min (44 atoms, 72 k-points, 9 steps) on 16 vCPUs (AMD EPYC), summing to 14 min.", "r²SCAN single point, with its SCF unconverged (22 atoms, 175 k-points, spin-polarised, light settings): 4.4 min on 16 vCPUs (AMD EPYC).", "r²SCAN single point (22 atoms, 175 k-points, spin-polarised, light settings): 5.8 min on 32 vCPUs (AMD EPYC).", "r²SCAN single point with band energies (22 atoms, 384 k-points, bands at 268 k-points, spin-polarised): 2.6 min on 16 vCPUs (AMD EPYC).", "Together these used 18 vCPU-hours."]}}